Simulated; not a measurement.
{"formula": "ReN2", "space_group": "P2_1/c", "property": "Bader charges", "method": {"name": "r²SCAN, with Bader's analysis of the density", "program": "our DFT code", "known_error": "In our tests on over 100 crystals, our DFT code's and VASP's mean charges of an element differed by 0.01 e in the median, and by about 0.3 e at most, in perchlorates, where our DFT code's match a calculation with all the electrons."}, "notes": ["Sites are numbered by element in the order of the structure's list, and are given only where an element's atoms differ by 0.05 e or more.", "A Bader charge is not an oxidation state: in a salt it's usually smaller, and in an alloy it also counts how the atoms share the space.", "Our own script averages the atoms' charges, and gives any maximum of the density on a bond between two like atoms of a non-metal or metalloid to those atoms.", "Electrons between the atoms, as in an electride, count as an atom's unless the density has a maximum there.", "The values leave out spin–orbit coupling."], "caution": "The crystal's structure or ground state is in some doubt; see the notes after the results.", "structure": {"cell": {"a": 3.622, "b": 6.421, "c": 4.962, "beta": 111.47}, "sites": [["Re", "4e", 0.1459, 0.1602, 0.3006], ["N", "4e", 0.2446, 0.6403, 0.9833], ["N", "4e", 0.3106, 0.0374, 0.9701]], "relaxed_in": "r²SCAN", "starting_structure": "a calculated one from the Open Quantum Materials Database"}, "values": {"mean_charges_e": {"Re": 1.98, "N": -0.99}, "charges_of_unlike_sites_e": {"N1": -1.21, "N2": -0.77}, "mean_basin_volumes_Å3": {"Re": 10.4, "N": 8.2}}, "ground_state": {"method": "r²SCAN", "program": "our DFT code", "energy_above_hull_meV_per_atom": 89, "magnetic_order": "none"}, "notes_on_the_results": {"notes": ["The remaining notes are on the crystal's structure and ground state.", "The ground state's bands, in r²SCAN, touch or overlap only slightly, and that functional can close a real gap."]}, "run_times": {"this_property": ["Our DFT code, r²SCAN single point with Bader charges (12 atoms, 864 k-points): 15 s on 16 vCPUs (AMD EPYC)."]}}